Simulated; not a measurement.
{"formula": "SiS2", "space_group": "Pna2_1", "property": "relaxed structure and formation energy", "method": {"name": "r²SCAN", "program": "dft", "known_error": "On compounds other than oxides and halides in our tests, it missed measured formation enthalpies by 0.06 eV per atom and volumes by 1.6% on average. Its competing phases and elements may have used any of our builds. Put on one zero, their energies agreed within 0.13 meV per atom in nine of ten, but about one magnetic run in fifty ended in another state."}, "notes": ["A learned potential took the relaxation's first steps, and DFT finished it. No distortion of lower symmetry was looked for, except any that an order of spins or orbitals brings, so the crystal may be unstable against one.", "The hull is built from a list of measured and predicted phases of these elements, in the same method. Most of those were relaxed by a learned potential and then loosely by DFT, which in a few left the potential's cell as it was.", "A label such as S1 counts that element's sites, in the structure's order.", "The formation energy is relative to diamond Si and orthorhombic S₈.", "The gap in r²SCAN is typically 20 to 30% too narrow, by our tests."], "values": {"formation_energy_eV_per_atom": -0.712, "energy_above_hull_meV_per_atom": 49, "cohesive_energy_eV_per_atom": 4.24, "band_gap_eV": 3.51, "gap_is_direct": false, "least_direct_gap_eV": 3.63, "density_g_per_cm3": 2.3, "volume_Å3_per_atom": 22.15, "magnetic_order": "none", "dimensions_of_bonding": 3, "is_polar": true, "nearest_neighbours_Å": {"Si–S": 2.13}, "neighbours": {"Si": "4 S (2 at 2.13 and 2 at 2.15 Å) [SiS₄ tetrahedron, angles 104 to 120°]", "S1": "2 Si at 2.13 and 2.15 Å (114° apart)", "S2": "2 Si at 2.13 and 2.15 Å (111° apart)"}, "shortest_distances_of_other_pairs_Å": {"Si–Si": 3.53}, "lowest_mixture_of_other_formulas": [{"formula": "SiS", "space_group": "Pmna", "share_of_atoms": 0.667, "formation_energy_eV_per_atom": -0.478, "structure_is_from": "the Materials Project"}, {"formula": "S", "share_of_atoms": 0.333}], "energy_above_that_mixture_meV_per_atom": -393}, "measured": ["Measured on SiS2 (Ibam): cohesive energy 4.21 eV per atom (heats of formation).", "Measured on SiS2 (orthorhombic, Ibam): density 2.02 g/cm³.", "Measured on SiS2 (Ibam): density 2020 kg/m³ (298 K).", "Measured on SiS2 (Ibam): formation enthalpy -250 kJ/mol, or -0.88 eV/atom (298 K, thermochemical tables).", "Measured on SiS2 (Ibam): formation enthalpy -250.6 kJ/mol (298 K).", "Measured on SiS2 (Ibam): formation enthalpy -250 kJ/mol (298 K, thermochemical tables).", "Measured on SiS2 (I-42d): volume 21.34 Å³/atom (diffraction)."], "structure": {"cell": {"a": 5.886, "b": 7.792, "c": 5.796}, "sites": [["Si", "4a", 0.0685, 0.1247, 0], ["S", "4a", 0.0473, 0.1152, 0.3699], ["S", "4a", 0.0858, 0.6432, 0.385]], "relaxed_in": "r²SCAN", "before_relaxation": {"source": "a calculated one from the Open Quantum Materials Database", "space_group": "Pna2_1", "cell": {"a": 5.902, "b": 7.77, "c": 5.808}, "sites": [["Si", "4a", 0.069, 0.1248, 0], ["S", "4a", 0.0516, 0.1165, 0.3716], ["S", "4a", 0.0839, 0.6403, 0.3844]]}}, "notes_on_the_results": {"notes": ["Through its 4 S, Si shares corners with 4 Si (Si–S–Si 111 to 114°).", "The crystal lies 49 meV per atom above another structure of this formula, one built by analogy with a form of GeS₂, in space group P2_1/c, whose strongest bonds, judged by their lengths, form layers. That structure has a formation energy of −0.761 eV per atom and 26.4 Å³ per atom, and is listed with 48 atoms in its primitive cell. On its own mesh of k-points, that structure's gap is 3.4 eV in r²SCAN.", "Another structure of this formula, a measured one (COD 1010272) in space group Ibam, whose strongest bonds, judged by their lengths, form chains, lies 48 meV per atom below the crystal.", "No moments survive from a start with parallel spins.", "The band gap is indirect, from the zone-boundary point k = (0, 0.5, 0.5) to a point near k = (0.08, 0, 0.36). The least direct gap lies at a point near k = (0, 0.01, 0.36). Here k is in the reciprocal axes of the conventional cell."]}, "run_times": {"relaxation_and_ground_state": ["The learned potential PET-MAD, first guess at the structure, which DFT may not use (12 atoms): 15 s on 4 vCPUs (AMD EPYC).", "r²SCAN single point, 2 runs (12 atoms): 15 s (36 k-points, spin-polarised) and 17 s (150 k-points) on 4 vCPUs (AMD EPYC).", "r²SCAN relaxation (12 atoms, 36 k-points, 5 steps): 11 s on 4 vCPUs (AMD EPYC).", "r²SCAN single point with band energies (12 atoms, 36 k-points, bands at 73 k-points): 7 s on 16 vCPUs (AMD EPYC).", "r²SCAN single point with band energies, 2 runs (12 atoms, 36 k-points): 12 s (bands at 42 k-points) and 18 s (bands at 53 k-points) on 4 vCPUs (AMD EPYC).", "Together these used 7.7 vCPU-minutes."]}}